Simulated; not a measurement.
{"formula": "CaMg2S3", "space_group": "P-3m1", "property": "dielectric response", "method": {"name": "r²SCAN perturbation theory, at 0 K", "program": "dft", "known_error": "In our tests against measurements, in r²SCAN, electronic permittivities of main-group and closed-shell compounds were typically 4% too high (65 crystals), and static ones under 20 were 4% off (85, mostly measured at room temperature)."}, "notes": ["The indices and the reflectance, at normal incidence, hold well below the gap and above the vibrations, and the polarisability is by Clausius and Mossotti's relation. A single permittivity is a mean over directions, and the single index and the reflectance follow from the mean electronic permittivity. The principal indices are listed lowest first, and the birefringence is their spread.", "Tensors have x along a and y in the plane of a and b, and a Born tensor is that of the atom at its site's listed position, with a row for each direction of the field. An element's sites are numbered in the structure's order.", "The listed frequencies are harmonic, at Γ and transverse, with each degenerate set given once. Stability away from Γ wasn't calculated.", "The remaining notes are on the crystal's structure and ground state.", "The gap in r²SCAN is typically 20 to 30% too narrow, by our tests."], "caution": "Some of these results are doubtful; see the notes after them.", "structure": {"cell": {"a": 3.796, "c": 9.31}, "sites": [["Ca", "1a", 0, 0, 0], ["Mg", "2d", "1/3", "2/3", 0.3408], ["S", "1b", 0, 0, 0.5], ["S", "2d", "1/3", "2/3", 0.815]], "relaxed_in": "r²SCAN", "starting_structure": "a calculated one from the Open Quantum Materials Database"}, "values": {"static_permittivity": 13.8, "electronic_permittivity": 4.86, "ionic_permittivity": 8.89, "refractive_index": 2.21, "principal_refractive_indices": [2.203, 2.203, 2.211], "birefringence": 0.008, "reflectance_below_the_gap": 0.141, "electronic_polarisability_Å3_per_formula_unit": 15.6, "static_permittivity_tensor": [[13.9, 0, 0], [0, 13.9, 0], [0, 0, 13.4]], "electronic_permittivity_tensor": [[4.85, 0, 0], [0, 4.85, 0], [0, 0, 4.89]], "born_charges_e": [{"site": "Ca", "mean": 2.32, "tensor": [[2.27, 0, 0], [0, 2.27, 0], [0, 0, 2.44]]}, {"site": "Mg", "mean": 2.33, "tensor": [[2.36, 0, 0], [0, 2.36, 0], [0, 0, 2.28]]}, {"site": "S1", "mean": -2.35, "tensor": [[-2.39, 0, 0], [0, -2.39, 0], [0, 0, -2.27]]}, {"site": "S2", "mean": -2.32, "tensor": [[-2.29, 0, 0], [0, -2.29, 0], [0, 0, -2.37]]}], "infrared_active_frequencies_cm-1": [130, 195, 221, 240, 242, 351], "permittivity_that_each_adds": [0.06, 1.89, 1.27, 4.11, 1.56, 0.0], "other_optical_frequencies_cm-1": [146, 225, 239, 372], "highest_polar_longitudinal_frequency_cm-1": 387}, "ground_state": {"method": "r²SCAN", "program": "dft", "energy_above_hull_meV_per_atom": 28, "magnetic_order": "none"}, "notes_on_the_results": {"notes": ["The k-mesh may be coarse for the vibrations. It wasn't refined further, since a small error in their forces would change the static permittivity by under 4%.", "Of the 8.89 that the ions add to the mean permittivity, 4.11 comes from the vibration at 240 cm⁻¹ (kinetic energy 54% S, 31% Ca and 15% Mg), 1.89 from that at 195 cm⁻¹ (46% Mg, 40% S and 14% Ca) and 1.56 from that at 242 cm⁻¹ (52% Mg and 48% S). The polar vibrations' mean frequency, weighted by what each adds and taken over inverse squares, is 225 cm⁻¹.", "The lowest optical vibration's kinetic energy is 54% S, 33% Ca and 13% Mg, and the highest one's 69% Mg and 31% S.", "The structure's symmetry forbids piezoelectricity."]}, "run_times": {"this_property": ["r²SCAN DFPT Γ-point phonons, permittivity and Born charges with their ground state (6 atoms, 72 k-points, further k-points of its own for the field's response): 20 s on 4 vCPUs (AMD EPYC)."]}}